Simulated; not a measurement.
{"material": "amorphous In₄₂Zn₄₀Mg₁₈ oxide", "family": "amorphous oxide semiconductors", "design": {"base": "In", "second": "Zn", "second_percent": 40, "third": "Mg", "third_percent": 18, "fourth": null, "fourth_percent": 0}, "nominal_atomic_percent": {"In": 19.0, "Mg": 8.14, "O": 54.75, "Zn": 18.1}, "method": "One cell of this glass, which learned potentials quenched from the melt and DFT then relaxed. One cell's values scatter about the glass's. Springs kept the hot anions from pairing. So fast a quench leaves more disorder than a real glass has, and the composition may really crystallise or unmix. VASP then calculated the cells in r²SCAN+rVV10 at one k-point, without spin. A cell counts as relaxed if no force is over 0.15 eV/Å. A learned potential proposes how the ions follow a strain or a field, and directions in which it slides are pinned. That can leave one cell's modulus a fifth too high. The moduli are Voigt's averages, an upper bound. Neighbours are counted within 1.32 times the cation's usual distance to its three nearest anions, and their means are over the cations. The mean bond length averages each kind of bond's median. The formation energy is from the elements' crystals and molecules, whose runs had their own cutoff and k-meshes, with no correction. The electrons' responses are plain r²SCAN's. The spectrum is of independent electrons on a finer mesh, with the empty bands raised by HSE06's shift. Tauc's line is fitted where α is 30,000 to 200,000 per cm, and no gap is given where it ends well below the cells' lowest transitions. The index is at 633 nm, from ε∞ in a finite field, with that spectrum's dispersion.", "check_against_measurements": {"summary": "Against measurements on dense films and bulk glasses of oxides and oxynitrides, this method's mean error, and its root-mean-square error in a change, were: density 1% low and 5% (45 cases); Young's modulus 18% low and 21% (29 cases); index 1% high and 3% (34 cases); dielectric constant κ 3% low and 37% (76 cases); Tauc gap 13% low and 23% (31 cases, and 1 with no value). Over amorphous materials of all sorts, they were 1% high and 2% for 50 bond lengths, and 1% high and 13% for 53 coordination numbers. No formation energy or thermal conductivity was compared.", "properties": {"density": {"bar": "met", "least_change_taken_as_resolved": "12%"}, "Young's modulus": {"bar": "missed, with an error in a change of 21% (23% among films), against a bar of 11% and 64% for predicting no change", "least_change_taken_as_resolved": "26%"}, "refractive index": {"bar": "missed, with an error in a change of 4.1% among films, against a bar of 3.5% and 19% for predicting no change", "least_change_taken_as_resolved": "7%"}, "dielectric constant κ": {"bar": "missed, with an error in a change of 37% (45% among films), against a bar of 15% and 90% for predicting no change", "least_change_taken_as_resolved": "57%"}, "mean bond length": {"bar": "missed, with an error in a change of 2.7% among films, against a bar of 2% and 22% for predicting no change", "least_change_taken_as_resolved": "4%"}, "mean coordination number": {"bar": "missed, with an error in a change of 13% (15% among films), against a bar of 10% and 69% for predicting no change", "least_change_taken_as_resolved": "17%"}}}, "atoms_in_the_cell": {"In": 18, "Mg": 8, "O": 53, "Zn": 18}, "density_g_per_cm3": 5.528, "youngs_modulus_gpa": 89.579, "mean_coordination": 4.636, "mean_bond_length_angstrom": 2.057, "formation_energy_ev_per_atom": -1.822, "bulk_modulus_gpa": 88.465, "shear_modulus_gpa": 33.645, "failures": [], "structure_from_the_learned_potential": {"cubic_cell_side_angstrom": 10.923, "positions_angstrom": {"In": [[9.81, 8.367, 10.357], [9.406, 9.814, 2.149], [1.588, 8.068, 1.331], [3.838, 2.535, 1.637], [1.298, 4.944, 3.281], [10.653, 4.106, 10.87], [2.081, 6.534, 9.273], [6.307, 10.698, 7.841], [7.429, 7.179, 7.845], [8.607, 4.983, 2.425], [3.894, 10.338, 1.137], [7.068, 4.596, 10.426], [6.886, 1.91, 2.206], [4.999, 7.737, 9.885], [1.345, 2.669, 5.518], [8.969, 1.253, 10.54], [4.222, 5.717, 1.667], [9.121, 1.651, 6.985]], "Mg": [[10.27, 2.11, 2.666], [6.351, 6.46, 4.609], [3.7, 5.689, 6.287], [7.183, 9.574, 5.321], [1.774, 0.177, 3.298], [9.923, 7.541, 4.088], [9.082, 4.97, 5.425], [5.862, 1.708, 10.048]], "O": [[2.409, 1.046, 1.611], [7.341, 2.687, 0.235], [1.48, 4.513, 9.974], [0.994, 6.861, 7.51], [8.197, 3.487, 6.484], [7.975, 0.307, 1.5], [4.889, 2.387, 6.048], [5.147, 1.05, 0.825], [7.905, 0.055, 6.544], [10.897, 8.6, 5.538], [0.804, 2.949, 3.573], [3.462, 6.837, 0.056], [5.156, 2.0, 3.371], [10.748, 5.753, 4.584], [2.419, 6.606, 2.62], [8.196, 6.148, 4.058], [4.51, 0.425, 8.831], [6.546, 7.796, 6.009], [3.221, 5.092, 8.081], [6.123, 6.024, 9.198], [8.49, 2.985, 3.033], [2.833, 9.411, 2.719], [2.293, 9.832, 10.822], [6.187, 8.751, 8.529], [10.562, 4.967, 1.808], [8.627, 9.293, 4.073], [5.69, 3.123, 8.645], [10.698, 8.19, 2.346], [8.164, 8.481, 0.793], [3.57, 8.073, 8.414], [5.422, 5.028, 5.558], [8.994, 6.083, 7.037], [9.05, 5.009, 9.878], [1.572, 9.781, 7.73], [6.947, 5.637, 1.324], [5.322, 10.218, 5.888], [10.745, 0.222, 3.126], [5.457, 8.954, 0.655], [0.093, 3.882, 6.943], [3.468, 4.15, 2.855], [5.278, 7.085, 3.011], [4.666, 4.063, 0.303], [2.188, 2.082, 7.488], [9.557, 2.346, 8.865], [9.015, 8.439, 8.507], [2.527, 0.8, 4.972], [10.625, 2.108, 0.668], [10.756, 0.997, 5.922], [7.265, 0.338, 9.642], [10.22, 10.369, 0.056], [3.38, 7.564, 5.606], [2.409, 4.563, 5.306], [0.623, 7.341, 10.555]], "Zn": [[6.288, 3.598, 6.725], [0.852, 5.531, 6.187], [4.083, 1.986, 7.735], [4.448, 4.49, 9.341], [3.544, 7.889, 3.724], [9.375, 4.337, 8.064], [6.685, 7.572, 1.693], [4.416, 3.636, 4.541], [1.576, 3.674, 8.306], [7.018, 10.013, 0.164], [10.177, 10.32, 4.932], [2.996, 9.949, 8.966], [10.203, 7.773, 7.182], [4.748, 8.478, 6.72], [1.783, 8.374, 6.436], [4.496, 0.8, 4.994], [1.578, 0.335, 6.695], [0.953, 0.429, 0.408]]}}, "structure_relaxed_by_dft": {"cubic_cell_side_angstrom": 10.879, "positions_angstrom": {"In": [[9.82, 8.281, 10.336], [9.336, 9.774, 2.105], [1.617, 8.05, 1.319], [3.791, 2.531, 1.615], [1.298, 4.938, 3.233], [10.553, 4.092, 10.827], [2.08, 6.466, 9.237], [6.279, 10.621, 7.8], [7.438, 7.19, 7.919], [8.473, 4.931, 2.405], [3.913, 10.304, 1.162], [6.984, 4.574, 10.369], [6.832, 1.839, 2.174], [4.988, 7.719, 9.874], [1.336, 2.651, 5.476], [8.947, 1.251, 10.507], [4.311, 5.698, 1.673], [9.082, 1.649, 7.006]], "Mg": [[10.209, 2.113, 2.667], [6.359, 6.463, 4.669], [3.689, 5.647, 6.249], [7.159, 9.53, 5.296], [1.743, 0.162, 3.293], [9.889, 7.501, 4.027], [9.097, 4.932, 5.41], [5.85, 1.721, 9.998]], "O": [[2.386, 1.03, 1.613], [7.338, 2.703, 0.256], [1.439, 4.464, 9.937], [1.004, 6.837, 7.49], [8.17, 3.471, 6.473], [7.903, 0.255, 1.41], [4.863, 2.375, 6.03], [5.114, 1.078, 0.799], [7.888, 0.046, 6.501], [10.854, 8.576, 5.48], [0.806, 2.947, 3.531], [3.478, 6.762, 0.032], [5.102, 1.942, 3.356], [10.734, 5.755, 4.553], [2.444, 6.573, 2.571], [8.167, 6.11, 4.048], [4.502, 0.423, 8.788], [6.504, 7.803, 6.109], [3.176, 5.06, 8.023], [6.075, 6.013, 9.143], [8.414, 2.938, 3.032], [2.823, 9.388, 2.734], [2.322, 9.753, 10.797], [6.418, 8.822, 8.871], [10.444, 4.952, 1.809], [8.563, 9.21, 4.025], [5.682, 3.138, 8.615], [10.663, 8.171, 2.294], [8.148, 8.395, 0.761], [3.674, 8.09, 8.321], [5.408, 5.014, 5.542], [8.934, 6.082, 6.991], [8.965, 5.057, 9.847], [1.546, 9.712, 7.739], [6.784, 5.619, 1.328], [5.294, 10.171, 5.856], [10.666, 0.223, 3.112], [5.445, 8.923, 0.711], [0.053, 3.883, 6.85], [3.486, 4.149, 2.833], [5.293, 7.094, 3.081], [4.64, 4.029, 0.278], [2.152, 2.061, 7.463], [9.596, 2.391, 8.86], [9.069, 8.42, 8.476], [2.485, 0.783, 4.97], [10.577, 2.104, 0.691], [10.693, 1.008, 5.9], [7.276, 0.443, 9.516], [10.198, 10.313, 0.026], [3.313, 7.497, 5.563], [2.413, 4.527, 5.263], [0.663, 7.253, 10.528]], "Zn": [[6.269, 3.59, 6.693], [0.892, 5.527, 6.15], [4.047, 1.998, 7.713], [4.396, 4.479, 9.291], [3.531, 7.855, 3.7], [9.313, 4.358, 8.039], [6.669, 7.602, 1.747], [4.403, 3.61, 4.515], [1.477, 3.629, 8.266], [7.028, 9.843, 10.784], [10.093, 10.292, 4.906], [3.002, 9.918, 8.936], [10.17, 7.727, 7.108], [4.66, 8.45, 6.619], [1.76, 8.354, 6.395], [4.456, 0.795, 4.959], [1.517, 0.317, 6.704], [0.944, 0.424, 0.424]]}}, "run_times": ["melt and quench on the learned potential PET-MAD-S 1.6 (with VASP's single points, to correct its pressure), 6 runs (97 to 102 atoms): 2,245 to 3,310 s each on 16 vCPUs (AMD EPYC, Intel Xeon).", "r²SCAN+rVV10 relaxation in VASP, 6 runs (97 to 102 atoms): 856 to 3,616 s each on 16 vCPUs (AMD EPYC, Intel Xeon).", "r²SCAN response to a field in VASP, 4 runs (97 to 102 atoms): 2,806 to 3,099 s each on 16 vCPUs (AMD EPYC).", "r²SCAN+rVV10 force constants in VASP, 4 runs (97 to 102 atoms): 1,356 to 2,232 s each on 16 vCPUs (AMD EPYC, Intel Xeon).", "r²SCAN+rVV10 elastic constants in VASP, 6 runs (97 to 102 atoms): 2,051 to 2,977 s each on 16 vCPUs (AMD EPYC, Intel Xeon).", "HSE06 levels in VASP, 4 runs (97 to 102 atoms): 222 to 386 s each on 16 vCPUs (AMD EPYC, Intel Xeon).", "r²SCAN optical spectrum in VASP, 4 runs (97 to 102 atoms): 1,161 to 2,383 s each on 16 vCPUs (AMD EPYC, Intel Xeon).", "r²SCAN response to a field in VASP (again, by damped steps, as the Born charges had missed their sum rule) (102 atoms): 5,666 s on 16 vCPUs (AMD EPYC)."]}